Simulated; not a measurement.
{"formula": "Sc4IrAl3", "space_group": "Pmmm", "property": "relaxed structure and formation energy", "method": {"name": "r²SCAN", "program": "dft", "known_error": "On alloys and other crystals with few anions or none in our tests, it missed measured formation enthalpies by 0.05 eV per atom and volumes by 1.5% on average. Its competing phases and elements may have used any of our builds. Put on one zero, their energies agreed within 0.13 meV per atom in nine of ten, but about one magnetic run in fifty ended in another state."}, "notes": ["A learned potential took the relaxation's first steps, and DFT finished it. No distortion of lower symmetry was looked for, except any that an order of spins or orbitals brings, so the crystal may be unstable against one.", "The values with spin–orbit coupling rest on a further run, with no atom moved. All the others leave it out.", "The hull is built from a list of measured and predicted phases of these elements, in the same method. Most of those were relaxed by a learned potential and then loosely by DFT, which in a few left the potential's cell as it was.", "In our tests the cohesive energies of 22 transition metals missed by 0.4 eV per atom on average, and a compound carries its elements' errors in proportion.", "The states at the Fermi level are averaged over about 0.1 eV.", "A label such as Sc1 counts that element's sites, in the structure's order.", "The formation energy is relative to hcp Sc (ferromagnetic in r²SCAN, unlike the real metal; the moments lower that metal by about 40 meV per Sc atom), fcc Ir and fcc Al.", "Our list of phases has no other structure of this formula, so none was compared."], "values": {"formation_energy_eV_per_atom": -0.647, "energy_above_hull_meV_per_atom": 41, "cohesive_energy_eV_per_atom": 4.9, "band_gap_eV": 0.0, "states_at_fermi_level_per_eV_per_atom": 0.28, "unenhanced_sommerfeld_coefficient_mJ_per_K2_per_mol_of_atoms": 0.67, "density_g_per_cm3": 5.1, "volume_Å3_per_atom": 18.44, "magnetic_order": "none", "formation_energy_with_spin_orbit_eV_per_atom": -0.644, "band_gap_with_spin_orbit_eV": 0.0, "states_at_fermi_level_with_spin_orbit_per_eV_per_atom": 0.28, "dimensions_of_bonding": 3, "is_polar": false, "nearest_neighbours_Å": {"Sc–Ir": 2.77, "Sc–Al": 2.87}, "neighbours": {"Sc1": "4 Al at 2.87 Å, 4 Ir at 2.90 Å and 6 Sc (4 at 3.15 and 2 at 3.50 Å)", "Sc2": "8 Al (4 at 2.88 and 4 at 2.90 Å) and 6 Sc (4 at 3.34 and 2 at 3.50 Å)", "Sc3": "2 Ir at 2.77 Å, 6 Al (4 at 2.90 and 2 at 2.98 Å) and 6 Sc (2 at 3.15, 2 at 3.34 and 2 at 3.50 Å)", "Ir": "8 Sc (4 at 2.77 and 4 at 2.90 Å) and 4 Al at 3.24 Å", "Al1": "8 Sc (4 at 2.90 and 4 at 2.98 Å) and 4 Al at 3.25 Å", "Al2": "8 Sc (2 at 2.87, 2 at 2.88 and 4 at 2.90 Å), 2 Ir at 3.24 Å and 2 Al at 3.25 Å"}, "shortest_distances_of_other_pairs_Å": {"Ir–Ir": 3.5}, "lowest_mixture_of_other_formulas": [{"formula": "Sc2Al", "space_group": "P6_3/mmc", "share_of_atoms": 0.5, "formation_energy_eV_per_atom": -0.376, "structure_is_from": "the Materials Project"}, {"formula": "Sc6Ir5Al7", "space_group": "P6_3/mcm", "share_of_atoms": 0.375, "formation_energy_eV_per_atom": -1.045, "structure_is_from": "OQMD"}, {"formula": "Sc2IrAl3", "space_group": "P6_3/mmc", "share_of_atoms": 0.125, "formation_energy_eV_per_atom": -0.87, "structure_is_from": "OQMD"}], "energy_above_that_mixture_meV_per_atom": 41}, "structure": {"cell": {"a": 3.5, "b": 4.622, "c": 9.118}, "sites": [["Sc", "1a", 0, 0, 0], ["Sc", "1c", 0, 0, 0.5], ["Sc", "2r", 0, 0.5, 0.2351], ["Ir", "1f", 0.5, 0.5, 0], ["Al", "1h", 0.5, 0.5, 0.5], ["Al", "2s", 0.5, 0, 0.2491]], "relaxed_in": "r²SCAN", "before_relaxation": {"source": "a calculated one from the Alexandria database", "space_group": "Pmmm", "cell": {"a": 3.479, "b": 4.648, "c": 9.178}, "sites": [["Sc", "1a", 0, 0, 0], ["Sc", "1c", 0, 0, 0.5], ["Sc", "2r", 0, 0.5, 0.237], ["Ir", "1f", 0.5, 0.5, 0], ["Al", "1h", 0.5, 0.5, 0.5], ["Al", "2s", 0.5, 0, 0.2492]]}}, "notes_on_the_results": {"notes": ["The relaxed crystal is itself among the listed phases, one from Alexandria.", "No lower state came from starting with parallel spins.", "Its electrons could fill whole bands, but these overlap the next by at least 1.16 eV."]}, "run_times": {"relaxation_and_ground_state": ["The learned potential PET-MAD, first guess at the structure, which DFT may not use (8 atoms): 15 s on 4 vCPUs (Intel Xeon).", "r²SCAN single point, 5 runs (8 atoms): from 12 s (64 k-points, spin-polarised) to 36 s (576 k-points) on 4 vCPUs (Intel Xeon), summing to 1.9 min.", "r²SCAN relaxation (8 atoms, 252 k-points, 7 steps): 6 s on 16 vCPUs (AMD EPYC).", "r²SCAN single point with band energies (8 atoms, 288 k-points, bands at 261 k-points): 8 s on 16 vCPUs (Intel Xeon).", "r²SCAN single point with density of states (8 atoms, 180 k-points, 1,440-point k-mesh for the density of states): 8 s on 16 vCPUs (Intel Xeon).", "r²SCAN+SOC single point with density of states (8 atoms, 180 k-points, 1,440-point k-mesh for the density of states): 12 s on 16 vCPUs (AMD EPYC).", "Together these used 18 vCPU-minutes."]}}